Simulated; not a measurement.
{"subject": "Diffusion of one W adatom on Al(111) with Ru in a quarter of its top layer", "series": ["Adatoms on Al(111) with Ru in a quarter of its top layer, in which the adatom changes", "W adatoms on Al(111), with a solute in a quarter of its top layer, in which the solute changes"], "substrate": "The cell has Al₆₀Ru₄ and one adatom, in 11.28 × 11.28 Å at 60°, and is 22.4 Å high. It was cut from the fcc crystal (a = 3.990 Å in r²SCAN+rVV10), with close-packed rows along x, and its lowest 32 atoms are held. The added element's arrangement is a chosen model, p(2×2), and wasn't compared with others, such as mixed, clustered or misfitted ones. The clean slab was relaxed in each semilocal method, also from one random shake, which found nothing lower by over 0.02 eV. No other reconstruction was tried, whatever the real face does.", "method": {"r²SCAN+rVV10": "Plane-wave PAW in the DFT code, with a cutoff of 450 eV (the middle of a smooth one), 3 × 3 k-points centred on Γ, Gaussian smearing of 0.15 eV extrapolated to zero, and a dipole correction. Spin is collinear, with a free moment. Each site and saddle is converged to 0.03 eV/Å on DFT's own forces, and each saddle's DFT curvature along its path is negative or nearly zero, unless a doubt says otherwise. Forces had an SCF tolerance of 1e-6 eV an atom, which is looser than the default. Each energy had the default, and the program's search for lower electronic states.", "PBEsol": "Converged in the same way at its own lattice constant (+0.6%), with a cutoff of 420 eV. r²SCAN+rVV10's points didn't give its barriers, so it had a search of its own, from those paths.", "RPBE": "Converged in the same way at its own lattice constant (+1.9%), with a cutoff of 420 eV. r²SCAN+rVV10's points didn't give its barriers, so it had a search of its own, from those paths.", "search": "The learned potential PET-MAD-S v1.6.0 and then PET-OMat-S v1.0.0, corrected to this case's 51 r²SCAN+rVV10 points, proposed the structures. From 9 unlike places it found 3 sites and traced 3 paths between sites, and 4 exchanges with one surface atom, of which DFT followed the lowest if it came within about 0.6 eV of the hops. Every energy here is DFT's, but which sites a saddle joins, and the stability of each point in other directions, rest on that corrected potential.", "left_out": "The energies have no zero-point or thermal part, and no spin–orbit coupling. The cell is neutral, and the surface has no defects but those named."}, "known_errors": ["No measurement on a strained, capped, alloyed or partly covered metal was compared. Against 87 measured barriers on flat faces, mostly of metals, r²SCAN+rVV10's median error is 26% (0.08 eV), more often too high than too low, which misses our mark of 20%. Between cases that share an adatom or a substrate and differ by over 0.1 eV, it has the right order in 169 of 186 pairs, with a mean error of 47% of the mean difference. The measurements have errors too, and those of different laboratories sometimes differ severalfold. On the 67 that all three have, the median errors are 25% in r²SCAN+rVV10, 26% in PBEsol and 19% in RPBE.", "Against 26 measured adsorption energies of metal atoms, nearly all on metals, r²SCAN+rVV10's median error is 26% (0.53 eV; always guessing the measured median gives 15%), and it binds too strongly in 21. That misses our mark of 10%.", "A harder search from other starts, begun on another potential, was made for 24 random cases of this sort. It changed none of 31 barriers by over 0.03 eV, and 2 more had a value in only one of the searches. Rearranged structures are only met by chance, and it met one over 0.1 eV below the usual search's lowest in 1 of those cases. In one its lowest site was 1.6 eV (20%) higher.", "In 15 random cases on flat metals, two more layers with a finer k-mesh and more vacuum changed barriers by a mean of 0.01 eV (2% of their mean size) and at most 0.03 eV, and adsorption energies by a mean of 0.04 eV (1% or less of their mean size) and at most 0.14 eV. In 1 case the larger cell gave no barrier. In one more the two cells' lowest sites were unlike structures, 2.8 eV apart.", "In 11 random cases on flat metals, a wider cell changed barriers by a mean of 0.01 eV (3% of their mean size) and at most 0.07 eV, and adsorption energies by a mean of 0.04 eV (1% of their mean size) and at most 0.11 eV. In one more the two cells' lowest sites were unlike structures, 1.1 eV apart."], "meanings": "An adsorption energy is from the clean slab and the free atom, and is negative where the atom binds. A barrier for hopping is the highest saddle on the lowest route that was found from the adatom's lowest site to a copy of it, less that site's energy. A structure counts as rearranged, and not as a site, if an atom of the slab has left its place, or if the adatom lies over 2 Å below where it would touch the slab from above (by covalent radii). In an exchange the adatom takes a surface atom's place, and that atom becomes the adatom. Its barrier also counts from the lowest site.", "doubts": ["Some of these results are doubtful; see the notes after them."], "energies_eV": {"barrier for hopping, in the easiest direction": {"r²SCAN+rVV10": 2.624}, "barrier for exchange with a surface atom": {"r²SCAN+rVV10": 0.151, "PBEsol": 0.046, "RPBE": 0.097}, "adsorption energy": {"r²SCAN+rVV10": -5.406}, "energy after an exchange, from the adatom's lowest site": {"r²SCAN+rVV10": -2.392}, "adsorption energy in the rearranged structure": {"r²SCAN+rVV10": -7.278}}, "not_found": ["The barrier for hopping in the easiest direction isn't given in PBEsol, as PBEsol's lowest route runs below the site from which it starts, by 2.73 eV on the corrected potential, so the atom may be trapped on the way. That route's top lies 0.05 eV above the site.", "The barrier for hopping in the easiest direction isn't given in RPBE, as RPBE's lowest route runs below the site from which it starts, by 2.65 eV on the corrected potential, so the atom may be trapped on the way. That route's top lies 0.10 eV above the site.", "The adsorption energy isn't given in PBEsol. Near r²SCAN+rVV10's site it converged to -7.15 eV, in a structure that its search didn't count as a site, and the lowest one that it did count has -3.55 eV.", "The adsorption energy isn't given in RPBE. Near r²SCAN+rVV10's site it converged to -5.84 eV, in a structure that its search didn't count as a site, and the lowest one that it did count has -2.76 eV."], "rates_per_second": {"about": "At 25, 100, 250 and 400 °C, for crossing one copy of that saddle from the site that its barrier counts from, by transition-state theory with no tunnelling or recrossing. Every method takes r²SCAN+rVV10's prefactors, which treat the adatom alone, on a held slab, as a quantum harmonic oscillator. The prefactors haven't been checked against measurements, and an error of 0.1 eV in a barrier changes a rate 49-fold at 25 °C and 5.6-fold at 400 °C.", "hopping, in the easiest direction": {"prefactor": "6.0e12, 5.9e12, 5.9e12, 5.9e12 (from vibrations of 3.0, 3.5 and 4.4 THz at the site, and 2.6 and 3.1 THz across the saddle)", "r²SCAN+rVV10": "2.6e-32, 2.2e-23, 3.1e-13, 1.3e-7"}, "exchange with a surface atom": {"prefactor": "6.0e12, 5.9e12, 5.9e12, 5.9e12 (assumed to be that for hopping in the easiest direction, so these rates may be tenfold off or more)", "note": "The barrier is under 3 kT from 25 °C in PBEsol, and from 250 °C in RPBE, and from 400 °C in r²SCAN+rVV10. The motion is then no longer by separate hops, and the rate is only a scale.", "r²SCAN+rVV10": "1.7e10, 5.4e10, 2.1e11, 4.3e11", "PBEsol": "1.0e12, 1.4e12, 2.1e12, 2.7e12", "RPBE": "1.4e11, 2.9e11, 6.8e11, 1.1e12", "fastest_over_slowest": "60, 26, 10, 6.1"}}, "routes_in_r²SCAN+rVV10": {"barrier for hopping, in the easiest direction": "Routes of this height span the whole plane. On the corrected potential one of them has 3 moves, of 1.5, 2.6 and 2.6 Å, and advances by (2.8, 4.9) Å.", "barrier for exchange with a surface atom": "On the corrected potential the Al atom that is pushed out ends 0.6 Å from where the adatom was."}, "sites_and_saddles_in_r²SCAN+rVV10": {"lowest site": {"nearest_neighbours_A": "1 Ru at 2.36, 2 Al at 2.57", "height_over_the_clean_slab's_outermost_atom_A": 0.95, "most_displaced_atom_of_the_slab": "Ru, by 1.01 Å, with its neighbours 1 W at 2.36, 2 Al at 2.43 Å", "adatom's_Hirshfeld_moment_muB": 1.25, "cell's_moment_muB": 1.69, "change_in_the_work_function_eV": -0.09, "atoms_around_the_adatom_A": "W 0.00 0.00 0.00; Ru 1.59 0.92 -1.49; Al -0.84 -2.34 -0.62; Al -2.45 0.44 -0.61; Al -0.57 -0.33 -2.61; Al -0.61 2.65 -0.90; Al 1.99 -1.86 -0.90; Al 3.90 0.48 -0.72; Al 2.36 3.14 -0.72; Al 2.20 -0.52 -3.34; Al 0.65 2.17 -3.34"}, "saddle of the hop": {"energy_over_the_lowest_site_eV": 2.624, "place": "a bridge", "nearest_neighbours_A": "1 Al at 2.53, 1 Al at 2.54, 1 Al at 2.76", "height_over_the_clean_slab's_outermost_atom_A": 1.9, "most_displaced_atom_of_the_slab": "Al, by 0.28 Å", "adatom's_Hirshfeld_moment_muB": 3.51, "cell's_moment_muB": 3.91, "change_in_the_work_function_eV": -0.28, "adatom's_rough_share_of_the_motion_along_the_path": 0.79, "atoms_around_the_adatom_A": "W 0.00 0.00 0.00; Al 0.88 -1.35 -1.96; Al -0.72 1.44 -1.96; Al -1.92 -1.10 -1.65; Ru 2.25 1.30 -2.17; Al 0.80 0.46 -4.10"}, "saddle of the exchange": {"energy_over_the_lowest_site_eV": 0.151, "nearest_neighbours_A": "1 Ru at 2.38, 1 Al at 2.57, 1 Al at 2.59", "height_over_the_clean_slab's_outermost_atom_A": 1.02, "most_displaced_atom_of_the_slab": "Ru, by 0.97 Å, with its neighbours 1 W at 2.38, 1 Al at 2.42, 1 Al at 2.45, 1 Al at 2.46 Å", "adatom's_Hirshfeld_moment_muB": 1.13, "cell's_moment_muB": 1.49, "change_in_the_work_function_eV": -0.11, "adatom's_rough_share_of_the_motion_along_the_path": 0.0, "atoms_around_the_adatom_A": "W 0.00 0.00 0.00; Ru 1.57 0.93 -1.53; Al -2.49 0.28 -0.55; Al -0.84 -2.37 -0.63; Al -0.58 -0.28 -2.60; Al -0.58 2.55 -0.78; Al 1.94 -1.73 -0.94; Al 2.38 3.12 -0.77; Al 3.90 0.47 -0.82; Al 2.23 -0.51 -3.40; Al 0.70 2.14 -3.43"}, "end of the exchange": {"energy_over_the_lowest_site_eV": -2.392, "nearest_neighbours_A": "1 Al at 2.52, 1 Al at 2.63, 1 Al at 2.65, 1 Ru at 2.65, 2 Al at 2.71, 1 Al at 2.72, 1 Al at 2.83, 1 Al at 2.84", "height_over_the_clean_slab's_outermost_atom_A": -0.12, "most_displaced_atom_of_the_slab": "Al, by 1.99 Å, with its neighbours 1 Ru at 2.60, 1 Al at 2.60, 1 W at 2.63, 1 Al at 2.65, 1 Al at 2.67 Å", "place": "in the place of the atom that it pushed out", "adatom's_Hirshfeld_moment_muB": 0.0, "change_in_the_work_function_eV": -0.18, "atoms_around_the_adatom_A": "W 0.00 0.00 0.00; Al -1.26 -0.13 -2.18; Al 0.40 2.41 0.99; Al 2.45 0.99 0.24; Ru -0.68 -2.55 -0.24; Al -2.09 1.67 0.42; Al 1.67 -0.19 -2.12; Al -2.50 -1.01 0.34; Al 1.95 -2.05 0.16; Al 0.34 2.23 -1.72; Al 0.38 -2.64 -2.32; Al -2.54 2.37 -2.15; Al -2.51 -2.61 -2.08"}, "other site 1": {"energy_over_the_lowest_site_eV": 2.56, "place": "an fcc hollow (above no atom of the second layer)", "nearest_neighbours_A": "3 Al at 2.60", "height_over_the_clean_slab's_outermost_atom_A": 2.03, "most_displaced_atom_of_the_slab": "Ru, by 0.09 Å", "adatom's_Hirshfeld_moment_muB": 3.59, "cell's_moment_muB": 3.88, "change_in_the_work_function_eV": -0.34, "atoms_around_the_adatom_A": "W 0.00 0.00 0.00; Al 1.47 -0.84 -1.97; Al -1.47 -0.85 -1.96; Al 0.00 1.70 -1.97; Ru 2.89 1.67 -2.35; Ru 0.00 -3.34 -2.35; Ru -2.90 1.67 -2.35"}, "rearranged structure": {"energy_over_the_lowest_site_eV": -1.872, "nearest_neighbours_A": "1 Al at 2.56, 1 Al at 2.61, 1 Al at 2.64, 1 Al at 2.65, 1 Al at 2.74, 1 Al at 2.79, 1 Ru at 2.81, 1 Al at 2.82, 1 Al at 2.83, 1 Al at 3.01", "height_over_the_clean_slab's_outermost_atom_A": -0.19, "most_displaced_atom_of_the_slab": "Al, by 2.07 Å, with its neighbours 1 Ru at 2.50, 1 Al at 2.61, 1 Al at 2.74, 1 W at 2.74 Å", "adatom's_Hirshfeld_moment_muB": 0.0, "change_in_the_work_function_eV": -0.12, "atoms_around_the_adatom_A": "W 0.00 0.00 0.00; Al -0.49 1.30 -2.15; Al 0.87 -1.25 -2.12; Al 0.41 2.55 0.51; Al -2.40 -0.74 0.85; Al 2.32 0.88 1.17; Al -1.92 -1.05 -1.74; Ru 2.53 -1.22 -0.16; Al 0.58 -2.73 0.36; Al -2.14 1.86 0.10; Al 2.30 1.16 -1.56; Al -2.08 -3.48 0.36"}}, "in_the_other_searches": {"PBEsol": {"lowest site": {"place": "an hcp hollow (above an atom of the second layer)", "nearest_neighbours_A": "3 Al at 2.48", "size_of_the_adatom's_moment_muB": 1.85}, "saddle of the easiest hop": {"place": "0.3 Å from a bridge", "nearest_neighbours_A": "1 Al at 2.44, 1 Al at 2.45, 1 Al at 2.53", "size_of_the_adatom's_moment_muB": 1.7}}, "RPBE": {"lowest site": {"place": "an hcp hollow (above an atom of the second layer)", "nearest_neighbours_A": "3 Al at 2.54", "size_of_the_adatom's_moment_muB": 2.41}, "saddle of the easiest hop": {"nearest_neighbours_A": "1 Al at 2.48, 1 Al at 2.49, 1 Al at 2.58", "size_of_the_adatom's_moment_muB": 2.08}}}, "clean_surface": {"work_function_eV": {"r²SCAN+rVV10": 4.26, "PBEsol": 4.23, "RPBE": 4.08}, "top_layer's_d_band_centre_from_the_Fermi_level_eV": {"r²SCAN+rVV10": {"Ru": -1.17}}}, "free_atom": {"moment_muB": {"r²SCAN+rVV10": 6.0, "PBEsol": 6.0, "RPBE": 6.0}, "note": "Each is that method's lowest state, while the real atom has 4 unpaired electrons (by ASE's table)."}, "notes_on_the_results": {"doubts": ["The search in RPBE ended with a site or path that DFT hadn't converged and that might change a barrier.", "PBEsol converged on a lower minimum than the one given, which the search's last paths don't include, so it may have missed a lower site.", "RPBE converged on a lower minimum than the one given, which the search's last paths don't include, so it may have missed a lower site.", "The search met a structure in which the atom has gone beneath the surface, or displaced or reacted with its atoms, and which is 1.87 eV lower in r²SCAN+rVV10, 5.41 eV lower in PBEsol and 4.91 eV lower in RPBE. So any barriers are those of a metastable adatom, and the barrier to that structure, which wasn't calculated, may be lower.", "The separate search in PBEsol gave a lower barrier for exchange with a surface atom. Its saddle isn't quite r²SCAN+rVV10's, so the difference may be a missed path's, and not the functional's.", "At the lowest site one of the slab's atoms has moved by 1.0 Å, so the adatom is partly embedded or the surface has buckled under it.", "At the saddle of the exchange an atom far from the adatom has moved by 0.7 Å, so its energy probably depends on the cell's size.", "At the end of the exchange an atom far from the adatom has moved by 0.4 Å, so its energy probably depends on the cell's size.", "At the rearranged structure an atom far from the adatom has moved by 1.7 Å, so its energy probably depends on the cell's size.", "The methods give the adatom unlike spins at its lowest site, with 1.3 μB in r²SCAN+rVV10, 1.8 μB in PBEsol and 2.4 μB in RPBE."]}, "run_times": ["r²SCAN+rVV10 relaxation of a bulk metal in the DFT code (1 atoms): 7 s on 8 vCPUs (AMD EPYC).", "r²SCAN+rVV10 relaxation of a clean slab (64 atoms): 142 s on 16 vCPUs (AMD EPYC).", "search for sites and paths on the learned potential PET-MAD-S v1.6.0 (65 atoms): 315 s on 8 vCPUs (Intel Xeon).", "r²SCAN+rVV10 single points that steer the search in the DFT code, 8 runs (65 atoms): 11 to 22 s each on one H100.", "search for sites and paths on the learned potential PET-OMat-S v1.0.0, corrected to the DFT points so far, 20 runs (65 atoms): 142 to 655 s each on 8 vCPUs (AMD EPYC, Intel Xeon).", "r²SCAN+rVV10 points that settle a minimum, and its search for lower states, in the DFT code, 7 runs (65 atoms): 24 to 42 s each on one H100.", "r²SCAN+rVV10 points that settle a saddle, and its search for lower states, in the DFT code, 5 runs (65 atoms): 35 to 47 s each on one H100.", "r²SCAN+rVV10 single point of a clean slab, with the search for lower states, in the DFT code (64 atoms): 32 s on one H100.", "r²SCAN+rVV10 states of a free atom in the DFT code (1 atoms): 31 s on 8 vCPUs (AMD EPYC).", "r²SCAN+rVV10 single points for the adatom's vibrations in the DFT code, 2 runs (65 atoms): 31 to 39 s each on one H100.", "PBEsol relaxation of a bulk metal in the DFT code (1 atoms): 5 s on 8 vCPUs (AMD EPYC).", "PBEsol relaxation of a clean slab, 2 runs (64 atoms): 10 to 14 s each on one H100.", "PBEsol single point of a clean slab, with the search for lower states, in the DFT code (64 atoms): 14 s on one H100.", "PBEsol states of a free atom in the DFT code (1 atoms): 13 s on 8 vCPUs (AMD EPYC).", "PBEsol points that settle a minimum, and its search for lower states, in the DFT code, 13 runs (65 atoms): 20 to 68 s each on one H100.", "PBEsol points that settle a saddle, and its search for lower states, in the DFT code, 7 runs (65 atoms): 25 to 55 s each on one H100.", "PBEsol single points that steer the search in the DFT code, 5 runs (65 atoms): 10 to 26 s each on one H100.", "RPBE relaxation of a bulk metal in the DFT code (1 atoms): 6 s on 8 vCPUs (AMD EPYC).", "RPBE relaxation of a clean slab, 2 runs (64 atoms): 12 to 27 s each on one H100.", "RPBE single point of a clean slab, with the search for lower states, in the DFT code (64 atoms): 13 s on one H100.", "RPBE states of a free atom in the DFT code (1 atoms): 13 s on 8 vCPUs (AMD EPYC).", "RPBE points that settle a minimum, and its search for lower states, in the DFT code, 8 runs (65 atoms): 24 to 99 s each on one H100.", "RPBE points that settle a saddle, and its search for lower states, in the DFT code, 6 runs (65 atoms): 32 to 46 s each on one H100.", "RPBE single points that steer the search in the DFT code, 3 runs (65 atoms): 10 to 27 s each on one H100."]}